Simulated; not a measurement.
{"formula": "Cs2Mg2InCl7", "space_group": "I4/mmm", "property": "electric field gradients and quadrupole couplings", "method": {"name": "r²SCAN+rVV10", "program": "dft", "known_error": "In our tests on 74 crystals, 83 quadrupole couplings of various elements lay typically 10% from the measured ones, and within 25% four times in five, though small ones can be far off."}, "notes": ["The gradients are for atoms at rest. Vzz is the tensor's principal value of largest size. A coupling is the size of eQVzz/h, for the isotope's tabulated quadrupole moment Q (Stone, IAEA, INDC(NDS)-0833, 2021). A site's number counts its element's sites in the structure's order.", "Spin–orbit coupling is left out, which can move the gradients at and beside In. In our tests it moved some heavy elements' by next to nothing, and Bi's in Bi₂Se₃ by over half.", "The remaining notes are on the crystal's structure and ground state.", "The gap of a halide in r²SCAN+rVV10 is typically 25 to 35% too narrow, by our tests."], "values": {"sites": {"Cs": {"Vzz_1e21_V_per_m2": 0.133, "asymmetry": 0.0, "isotope": "133Cs", "quadrupole_coupling_size_MHz": 0.011, "highest_NQR_line_MHz": 0.002}, "Mg": {"Vzz_1e21_V_per_m2": -0.46, "asymmetry": 0.0, "isotope": "25Mg", "quadrupole_coupling_size_MHz": 2.21, "highest_NQR_line_MHz": 0.664}, "In": {"Vzz_1e21_V_per_m2": 0.007, "asymmetry": 0.0, "isotope": "115In", "quadrupole_coupling_size_MHz": 0.137, "highest_NQR_line_MHz": 0.023}, "Cl1": {"Vzz_1e21_V_per_m2": 7.4, "asymmetry": 0.0, "Vzz_axis": "along c (towards a neighbouring Mg)", "isotope": "35Cl", "quadrupole_coupling_size_MHz": 14.6, "highest_NQR_line_MHz": 7.31}, "Cl2": {"Vzz_1e21_V_per_m2": 4.73, "asymmetry": 0.0, "Vzz_axis": "along c (towards a neighbouring Mg)", "isotope": "35Cl", "quadrupole_coupling_size_MHz": 9.34, "highest_NQR_line_MHz": 4.67}, "Cl3": {"Vzz_1e21_V_per_m2": 7.44, "asymmetry": 0.08, "Vzz_axis": "at right angles to c (towards a neighbouring Mg)", "isotope": "35Cl", "quadrupole_coupling_size_MHz": 14.7, "highest_NQR_line_MHz": 7.36}}}, "structure": {"cell": {"a": 5.008, "c": 26.592}, "sites": [["Cs", "4e", 0, 0, 0.1826], ["Mg", "4e", 0, 0, 0.4064], ["In", "2a", 0, 0, 0], ["Cl", "2b", 0, 0, 0.5], ["Cl", "4e", 0, 0, 0.3131], ["Cl", "8g", 0, 0.5, 0.0903]], "relaxed_in": "r²SCAN+rVV10", "starting_structure": "a calculated one from the Alexandria database"}, "ground_state": {"method": "r²SCAN+rVV10", "program": "dft", "energy_above_hull_meV_per_atom": 42, "magnetic_order": "none"}, "notes_on_the_results": {"notes": ["By Löwdin's projections, Cl1's p orbital along the axis of Vzz holds 1.87 electrons, and the two across it 1.91 each on average; Cl2's p orbital along the axis of Vzz holds 1.84 electrons, and the two across it 1.87 each on average; Cl3's p orbital along the axis of Vzz holds 1.87 electrons, and the two across it 1.89 each on average. These counts move charge from anions to cations, so they compare only between sites with like neighbours, and to about 0.03 electron. In our tests an imbalance of under 0.2 electron followed the gradient poorly."]}, "run_times": {"this_property": ["r²SCAN+rVV10 single point with electric field gradients (12 atoms, 128 k-points): 28 s on 4 vCPUs (Intel Xeon).", "r²SCAN+rVV10 single point (12 atoms, 128 k-points): 34 s on 4 vCPUs (Intel Xeon).", "Together these used 4.1 vCPU-minutes."]}}